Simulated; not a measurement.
{"formula": "MoMnIrSi", "space_group": "F-43m", "property": "Mössbauer parameters", "of": {"nucleus": "193Ir"}, "method": {"name": "r²SCAN", "program": "dft", "known_error": "In our tests its isomer shifts missed 7 measured ones by 0.12 mm/s on average, of a range of 2.5, but none was in an alloy."}, "notes": ["The parameters are for atoms at rest. They are calculated with harder PAW data than usual. Velocities are for the γ ray of 73 keV.", "The hyperfine field rests on the calculated magnetic order, leaves out its orbital and dipolar parts, which can be as large, and isn't given as a value. It has hardly been tested at this nucleus, and may be several times off.", "The isomer shift is against Ir metal, from the density at the nucleus by a straight line that is fitted to the measured shifts of 7 sites. So few sites make the known error itself unsure, and five of them are complex ions, which we calculated in salts of our own choice.", "The values leave out spin–orbit coupling.", "The remaining notes are on the crystal's structure and ground state.", "r²SCAN can give a metal moments that are too large, or that the real one lacks, and can choose the wrong order."], "values": {"sites": {"Ir": {"isomer_shift_mm_per_s": -0.13, "quadrupole_splitting_mm_per_s": 0, "contact_hyperfine_field_T": null}}}, "structure": {"cell": {"a": 5.986}, "sites": [["Mo", "4a", 0, 0, 0], ["Mn", "4c", 0.25, 0.25, 0.25], ["Ir", "4b", 0.5, 0.5, 0.5], ["Si", "4d", 0.75, 0.75, 0.75]], "relaxed_in": "r²SCAN", "starting_structure": "a calculated one from the Alexandria database"}, "ground_state": {"method": "r²SCAN", "program": "dft", "energy_above_hull_meV_per_atom": 96, "magnetic_order": "ferrimagnetic"}, "notes_on_the_results": {"notes": ["At Ir the calculation gives a contact hyperfine field of −42.5 T, counted as positive along the crystal's net spin moment.", "By Löwdin's projections, Ir's d orbitals hold 8.06 electrons. These counts move charge from anions to cations, so they compare only between sites with like neighbours, and to about 0.03 electron."]}, "run_times": {"this_property": ["r²SCAN single point with electric field gradients (4 atoms, 26×26×26 k-mesh, spin-polarised, 800 eV cutoff): 95 s on 16 vCPUs (Intel Xeon).", "r²SCAN single point with electric field gradients (4 atoms, 19×19×19 k-mesh, spin-polarised, 800 eV cutoff): 3.0 min on 4 vCPUs (Intel Xeon).", "r²SCAN single point (4 atoms, 16×16×16 k-mesh, spin-polarised): 39 s on 4 vCPUs (AMD EPYC).", "Together these used 40 vCPU-minutes."]}}